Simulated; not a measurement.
{"formula": "TlBiP2S6", "space_group": "P2_1", "property": "band gap", "method": {"name": "HSE06, without phonons or spin–orbit coupling, but for the values that name the coupling", "program": "dft", "known_error": "In our tests on 56 compounds of Tl, Pb or Bi, HSE06 without spin–orbit coupling missed the measured gap by 0.5 eV on average, and was usually too wide."}, "notes": ["The change that spin–orbit coupling makes to the gap is from HSE06 made self-consistent with it.", "In our tests on 16 gaps under 4 eV, HSE06 with the coupling was 0.2 eV narrower than measured on average, and it can be 1 eV narrower in an ionic crystal.", "Coordinates of k are in the reciprocal axes of the conventional cell."], "structure": {"cell": {"a": 6.684, "b": 7.519, "c": 9.936, "beta": 91.58}, "sites": [["Tl", "2a", 0.1944, 0, 0.0021], ["Bi", "2a", 0.2924, 0.2601, 0.4838], ["P", "2a", 0.1895, 0.7151, 0.3272], ["P", "2a", 0.3004, 0.4904, 0.2006], ["S", "2a", 0.071, 0.3017, 0.7521], ["S", "2a", 0.0903, 0.3001, 0.2304], ["S", "2a", 0.1546, 0.601, 0.5143], ["S", "2a", 0.3309, 0.5732, 0.0143], ["S", "2a", 0.411, 0.9034, 0.328], ["S", "2a", 0.4473, 0.9111, 0.692]], "relaxed_in": "r²SCAN", "starting_structure": "a measured one from the Crystallography Open Database"}, "values": {"band_gap_eV": 2.65, "gap_type": "indirect", "valence_top_at": "zone-boundary point k = (0.5, 0, 0)", "conduction_bottom_at": "zone-boundary point k = (0.5, 0, −0.5)", "least_direct_gap_eV": 2.71, "least_direct_gap_at": "zone-boundary point k = (0.5, 0, −0.5)", "band_gap_with_spin_orbit_eV": 1.88, "least_direct_gap_with_spin_orbit_eV": 2.05}, "measured": ["The measured optical gap is 1.81 eV, at 298 K, by diffuse reflectance, taken here to be of the form with space group P2_1 (Gave et al.).", "A measured optical gap includes the effect of vibrations, which usually narrow it, by as much as 1 eV in the widest gaps. The exciton's binding lowers it too, and only some calculations include that. It can lie above a calculated one where the gap is indirect or forbidden, or where it is read from a Tauc plot, which depends on the kind of transition that is assumed.", "Measured: band gap 1.81 eV (optical)."], "ground_state": {"method": "r²SCAN", "program": "dft", "energy_above_hull_meV_per_atom": 0, "band_gap_eV": 2.24, "band_gap_with_spin_orbit_eV": 1.51, "magnetic_order": "none"}, "run_times": {"this_property": ["HSE06 single point with band energies (20 atoms, 24 k-points, bands at 6 k-points): 42 s on 32 vCPUs (AMD EPYC).", "HSE06 single point with band energies (20 atoms, 8 k-points, bands at 2 k-points): 30 s on 16 vCPUs (AMD EPYC).", "HSE06+SOC single point with band energies (20 atoms, 8 k-points, bands at 2 k-points): 2.6 min on 32 vCPUs (AMD EPYC).", "Together these used 1.9 vCPU-hours."]}}